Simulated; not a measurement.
{"material": "amorphous Sn₈₀Hf₁₅In₅ oxide", "family": "amorphous oxide semiconductors", "design": {"base": "Sn", "second": "Hf", "second_percent": 15, "third": "In", "third_percent": 5, "fourth": null, "fourth_percent": 0}, "nominal_atomic_percent": {"Hf": 5.04, "In": 1.68, "O": 66.39, "Sn": 26.89}, "method": "One cell of this glass, which learned potentials quenched from the melt and DFT then relaxed. One cell's values scatter about the glass's. Springs kept the hot anions from pairing. So fast a quench leaves more disorder than a real glass has, and the composition may really crystallise or unmix. VASP then calculated the cells in r²SCAN+rVV10 at one k-point, without spin. A cell counts as relaxed if no force is over 0.15 eV/Å. A learned potential proposes how the ions follow a strain or a field, and directions in which it slides are pinned. That can leave one cell's modulus a fifth too high. The moduli are Voigt's averages, an upper bound. Neighbours are counted within 1.32 times the cation's usual distance to its three nearest anions, and their means are over the cations. The mean bond length averages each kind of bond's median. The formation energy is from the elements' crystals and molecules, whose runs had their own cutoff and k-meshes, with no correction. The electrons' responses are plain r²SCAN's. The spectrum is of independent electrons on a finer mesh, with the empty bands raised by HSE06's shift. Tauc's line is fitted where α is 30,000 to 200,000 per cm, and no gap is given where it ends well below the cells' lowest transitions. The index is at 633 nm, from ε∞ in a finite field, with that spectrum's dispersion.", "check_against_measurements": {"summary": "Against measurements on dense films and bulk glasses of oxides and oxynitrides, this method's mean error, and its root-mean-square error in a change, were: density 1% low and 5% (45 cases); Young's modulus 18% low and 21% (29 cases); index 1% high and 3% (34 cases); dielectric constant κ 3% low and 37% (76 cases); Tauc gap 13% low and 23% (31 cases, and 1 with no value). Over amorphous materials of all sorts, they were 1% high and 2% for 50 bond lengths, and 1% high and 13% for 53 coordination numbers. No formation energy or thermal conductivity was compared.", "properties": {"density": {"bar": "met", "least_change_taken_as_resolved": "12%"}, "Young's modulus": {"bar": "missed, with an error in a change of 21% (23% among films), against a bar of 11% and 64% for predicting no change", "least_change_taken_as_resolved": "26%"}, "refractive index": {"bar": "missed, with an error in a change of 4.1% among films, against a bar of 3.5% and 19% for predicting no change", "least_change_taken_as_resolved": "7%"}, "dielectric constant κ": {"bar": "missed, with an error in a change of 37% (45% among films), against a bar of 15% and 90% for predicting no change", "least_change_taken_as_resolved": "57%"}, "mean bond length": {"bar": "missed, with an error in a change of 2.7% among films, against a bar of 2% and 22% for predicting no change", "least_change_taken_as_resolved": "4%"}, "mean coordination number": {"bar": "missed, with an error in a change of 13% (15% among films), against a bar of 10% and 69% for predicting no change", "least_change_taken_as_resolved": "17%"}}}, "atoms_in_the_cell": {"Hf": 6, "O": 68, "Sn": 28}, "density_g_per_cm3": 7.096, "youngs_modulus_gpa": 122.333, "mean_coordination": 5.971, "mean_bond_length_angstrom": 2.087, "formation_energy_ev_per_atom": -2.07, "bulk_modulus_gpa": 105.55, "shear_modulus_gpa": 46.805, "failures": [], "structure_from_the_learned_potential": {"cubic_cell_side_angstrom": 10.878, "positions_angstrom": {"Hf": [[0.228, 0.469, 6.259], [10.624, 6.714, 2.758], [7.343, 1.849, 9.894], [1.521, 8.073, 5.778], [3.906, 1.436, 4.18], [6.302, 0.478, 2.056]], "O": [[7.673, 10.84, 5.612], [10.67, 7.535, 6.4], [7.97, 8.252, 6.182], [1.493, 5.934, 1.695], [6.455, 5.207, 3.905], [8.356, 2.926, 8.286], [3.102, 2.052, 9.296], [5.244, 4.265, 6.697], [0.94, 3.986, 9.774], [0.131, 4.84, 7.48], [0.677, 6.761, 9.057], [3.804, 4.382, 8.978], [3.209, 9.368, 5.273], [7.713, 0.207, 8.748], [3.871, 10.438, 8.996], [5.468, 9.389, 6.544], [7.693, 3.295, 5.851], [6.302, 5.669, 9.075], [5.745, 9.558, 1.36], [0.778, 9.837, 5.197], [8.687, 6.357, 3.417], [9.747, 8.594, 3.452], [2.649, 3.357, 1.267], [2.563, 3.694, 6.811], [5.138, 10.69, 3.777], [4.265, 1.269, 6.287], [0.386, 8.268, 1.39], [3.373, 8.388, 2.649], [2.471, 0.344, 3.087], [9.117, 2.933, 10.485], [6.561, 8.145, 3.61], [10.077, 5.089, 1.417], [3.133, 8.88, 0.129], [6.424, 1.977, 3.639], [8.821, 8.387, 8.799], [10.442, 4.999, 4.592], [4.613, 1.822, 2.182], [4.197, 6.779, 4.539], [10.84, 2.636, 1.826], [2.597, 6.256, 6.732], [1.303, 7.255, 3.931], [1.671, 2.129, 4.681], [10.848, 1.239, 9.237], [0.234, 10.704, 1.912], [8.257, 5.643, 6.681], [6.28, 8.689, 9.233], [8.888, 5.776, 9.359], [1.952, 0.433, 7.367], [6.004, 6.877, 0.46], [5.978, 2.676, 8.624], [2.505, 0.509, 0.437], [5.275, 3.554, 0.342], [7.474, 1.902, 1.135], [9.823, 10.358, 7.294], [7.218, 4.651, 1.524], [3.098, 6.456, 9.926], [8.057, 10.503, 2.853], [4.485, 5.482, 1.953], [0.736, 9.691, 9.778], [10.018, 1.037, 4.504], [4.33, 3.428, 4.227], [10.752, 2.489, 6.744], [2.255, 4.873, 4.326], [5.549, 0.813, 10.764], [2.409, 8.68, 7.663], [8.857, 10.488, 0.11], [8.39, 7.687, 1.051], [8.747, 3.243, 3.497]], "Sn": [[8.856, 3.428, 1.517], [0.949, 4.181, 0.9], [1.865, 0.488, 9.389], [8.085, 1.712, 4.705], [0.871, 3.881, 5.585], [10.28, 3.165, 8.686], [6.989, 6.574, 2.303], [4.732, 8.774, 4.177], [2.041, 5.258, 8.442], [4.792, 5.395, 10.5], [8.155, 9.187, 4.478], [2.938, 6.349, 2.959], [3.848, 2.102, 0.323], [9.508, 9.452, 1.635], [5.599, 3.771, 2.629], [7.049, 4.324, 7.671], [4.177, 2.771, 7.73], [0.643, 1.319, 3.143], [7.567, 7.167, 10.019], [8.379, 4.881, 4.75], [3.83, 5.057, 5.568], [7.242, 9.568, 7.46], [2.035, 9.682, 1.726], [9.802, 6.612, 7.821], [5.006, 9.667, 10.454], [2.008, 8.118, 9.535], [9.696, 10.297, 9.237], [3.702, 10.202, 7.016]]}}, "structure_relaxed_by_dft": {"cubic_cell_side_angstrom": 10.866, "positions_angstrom": {"Hf": [[0.223, 0.49, 6.262], [10.606, 6.707, 2.743], [7.313, 1.871, 9.899], [1.506, 8.091, 5.749], [3.91, 1.426, 4.183], [6.299, 0.467, 2.054]], "O": [[7.653, 10.828, 5.622], [10.655, 7.533, 6.397], [7.954, 8.234, 6.198], [1.487, 5.932, 1.671], [6.446, 5.2, 3.906], [8.33, 2.957, 8.312], [3.118, 2.024, 9.273], [5.22, 4.289, 6.692], [0.945, 3.982, 9.754], [0.134, 4.843, 7.466], [0.687, 6.755, 9.058], [3.778, 4.366, 8.979], [3.209, 9.365, 5.257], [7.702, 0.227, 8.754], [3.842, 10.382, 8.999], [5.46, 9.387, 6.562], [7.666, 3.294, 5.855], [6.311, 5.646, 9.07], [5.729, 9.53, 1.375], [0.768, 9.859, 5.164], [8.677, 6.354, 3.417], [9.744, 8.578, 3.457], [2.684, 3.405, 1.195], [2.548, 3.695, 6.799], [5.136, 10.669, 3.767], [4.249, 1.265, 6.276], [0.394, 8.267, 1.387], [3.355, 8.375, 2.639], [2.475, 0.339, 3.087], [9.131, 2.886, 10.493], [6.558, 8.129, 3.62], [10.062, 5.083, 1.414], [3.121, 8.876, 0.138], [6.398, 1.953, 3.654], [8.833, 8.376, 8.808], [10.427, 4.992, 4.571], [4.608, 1.825, 2.173], [4.204, 6.765, 4.511], [10.863, 2.651, 1.873], [2.591, 6.256, 6.7], [1.301, 7.242, 3.915], [1.663, 2.106, 4.711], [10.839, 1.243, 9.198], [0.216, 10.704, 1.91], [8.255, 5.639, 6.685], [6.297, 8.672, 9.231], [8.9, 5.761, 9.377], [1.947, 0.431, 7.358], [6.0, 6.864, 0.464], [5.963, 2.644, 8.572], [2.49, 0.522, 0.444], [5.322, 3.524, 0.289], [7.466, 1.9, 1.152], [9.794, 10.346, 7.285], [7.224, 4.648, 1.531], [3.16, 6.494, 9.87], [8.042, 10.485, 2.86], [4.477, 5.444, 1.934], [0.73, 9.68, 9.77], [9.985, 1.033, 4.506], [4.323, 3.42, 4.226], [10.697, 2.5, 6.727], [2.243, 4.852, 4.295], [5.553, 0.789, 10.753], [2.388, 8.672, 7.634], [8.835, 10.47, 0.116], [8.389, 7.677, 1.055], [8.718, 3.237, 3.506]], "Sn": [[8.859, 3.414, 1.529], [0.949, 4.175, 0.891], [1.86, 0.487, 9.384], [8.062, 1.711, 4.717], [0.861, 3.882, 5.576], [10.261, 3.178, 8.683], [6.983, 6.569, 2.306], [4.719, 8.756, 4.149], [2.043, 5.266, 8.421], [4.794, 5.375, 10.483], [8.153, 9.17, 4.489], [2.936, 6.336, 2.936], [3.858, 2.099, 0.307], [9.495, 9.443, 1.641], [5.604, 3.757, 2.626], [7.024, 4.318, 7.645], [4.16, 2.771, 7.71], [0.639, 1.292, 3.169], [7.575, 7.155, 10.017], [8.37, 4.884, 4.752], [3.817, 5.049, 5.537], [7.244, 9.585, 7.451], [2.022, 9.676, 1.717], [9.794, 6.613, 7.829], [5.007, 9.629, 10.448], [2.016, 8.119, 9.514], [9.684, 10.294, 9.234], [3.696, 10.19, 7.011]]}}, "run_times": ["melt and quench on the learned potential PET-MAD-S 1.6 (with VASP's single points, to correct its pressure), 6 runs (101 to 102 atoms): 2,110 to 7,381 s each on 16 vCPUs (AMD EPYC, Intel Xeon).", "r²SCAN+rVV10 relaxation in VASP, 6 runs (101 to 102 atoms): 412 to 3,349 s each on 16 vCPUs (AMD EPYC, Intel Xeon).", "r²SCAN response to a field in VASP, 4 runs (101 atoms): 1,368 to 3,490 s each on 16 vCPUs (AMD EPYC, Intel Xeon).", "r²SCAN+rVV10 force constants in VASP, 4 runs (101 atoms): 729 to 1,597 s each on 16 vCPUs (AMD EPYC, Intel Xeon).", "r²SCAN+rVV10 elastic constants in VASP, 6 runs (101 to 102 atoms): 1,169 to 2,436 s each on 16 vCPUs (AMD EPYC, Intel Xeon).", "HSE06 levels in VASP, 4 runs (101 atoms): 214 to 417 s each on 16 vCPUs (AMD EPYC, Intel Xeon).", "r²SCAN optical spectrum in VASP, 4 runs (101 atoms): 1,136 to 1,939 s each on 16 vCPUs (AMD EPYC, Intel Xeon)."]}